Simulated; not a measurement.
{"formula": "Cs2Y2PuS6", "space_group": "C2/m", "property": "Bader charges", "method": {"name": "r²SCAN+rVV10, with Bader's analysis of the density", "program": "our DFT code", "known_error": "In our tests on over 100 crystals, our DFT code's and VASP's mean charges of an element differed by 0.01 e in the median, and by about 0.3 e at most, in perchlorates, where our DFT code's match a calculation with all the electrons."}, "notes": ["A Bader charge is not an oxidation state: in a salt it's usually smaller, and in an alloy it also counts how the atoms share the space.", "Our own script averages the atoms' charges, and gives any maximum of the density on a bond between two like atoms of a non-metal or metalloid to those atoms.", "The values leave out spin–orbit coupling.", "The remaining notes are on the crystal's structure and ground state.", "A partly filled 5f shell has several states in r²SCAN, and a calculation can end in one that is up to 0.1 eV per atom above the lowest, with another gap and another ranking of the magnetic orders.", "r²SCAN puts the filled 5f levels of plutonium too high and the empty ones too low, so the real gap may be much wider than r²SCAN's.", "r²SCAN+rVV10 can choose the wrong magnetic order, or give one to a crystal that really has none."], "caution": "The crystal's structure or ground state is in some doubt; see the notes after the results.", "values": {"mean_charges_e": {"Cs": 0.82, "Y": 2.03, "Pu": 1.98, "S": -1.28}, "mean_basin_volumes_Å3": {"Cs": 37.3, "Y": 14.5, "Pu": 18.8, "S": 33.4}}, "structure": {"cell": {"a": 6.93, "b": 12.049, "c": 8.497, "beta": 106.26}, "sites": [["Cs", "4g", 0, 0.1685, 0], ["Y", "4h", 0, 0.3335, 0.5], ["Pu", "2c", 0, 0, 0.5], ["S", "4i", 0.2663, 0, 0.3216], ["S", "8j", 0.2238, 0.1647, 0.6783]], "relaxed_in": "r²SCAN+rVV10", "starting_structure": "a calculated one from the Alexandria database"}, "ground_state": {"method": "r²SCAN+rVV10", "program": "our DFT code", "energy_above_hull_meV_per_atom": 8, "magnetic_order": "antiferromagnetic"}, "notes_on_the_results": {"notes": ["The basins leave out 5% of the cell, where the density is under 0.001 electrons per bohr³.", "The remaining notes are on the crystal's structure and ground state.", "The ground state's moments on plutonium are the spins alone, without the orbital moments that spin–orbit coupling brings. The real moments on plutonium, and their order, may be quite different, or they may vanish.", "In its magnetic order, a distortion strains the crystal by up to 0.4% and shifts atoms by up to 0.01 Å, which is averaged out in the structure that is given."]}, "run_times": {"this_property": ["Our DFT code, r²SCAN+rVV10 single point with Bader charges (22 atoms, 72 k-points, spin-polarised): 4.5 min on 16 vCPUs (Intel Xeon)."]}}